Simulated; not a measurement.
{"formula": "Mg2Pd2Ga", "space_group": "Immm", "property": "relaxed structure and formation energy", "method": {"name": "r²SCAN", "program": "dft", "known_error": "On alloys and other crystals with few anions or none in our tests, it missed measured formation enthalpies by 0.05 eV per atom and volumes by 1.5% on average. Its competing phases and elements may have used any of our builds. Put on one zero, their energies agreed within 0.13 meV per atom in nine of ten, but about one magnetic run in fifty ended in another state."}, "notes": ["A learned potential took the relaxation's first steps, and DFT finished it. No distortion of lower symmetry was looked for, except any that an order of spins or orbitals brings, so the crystal may be unstable against one.", "The hull is built from a list of measured and predicted phases of these elements, in the same method. Most of those were relaxed by a learned potential and then loosely by DFT, which in a few left the potential's cell as it was.", "In our tests the cohesive energies of 22 transition metals missed by 0.4 eV per atom on average, and a compound carries its elements' errors in proportion.", "The states at the Fermi level are averaged over about 0.1 eV.", "The formation energy is relative to hcp Mg, fcc Pd (ferromagnetic in r²SCAN, unlike the real metal; the moments lower that metal by about 10 meV per Pd atom) and α-Ga."], "caution": "Some of these results are doubtful; see the notes after them.", "values": {"formation_energy_eV_per_atom": -0.616, "energy_above_hull_meV_per_atom": 29, "cohesive_energy_eV_per_atom": 3.51, "band_gap_eV": 0.0, "states_at_fermi_level_per_eV_per_atom": 0.35, "unenhanced_sommerfeld_coefficient_mJ_per_K2_per_mol_of_atoms": 0.82, "density_g_per_cm3": 6.35, "volume_Å3_per_atom": 17.32, "magnetic_order": "none", "dimensions_of_bonding": 3, "is_polar": false, "nearest_neighbours_Å": {"Pd–Ga": 2.48, "Mg–Pd": 2.76}, "neighbours": {"Mg": "6 Pd (2 at 2.76 and 4 at 2.85 Å), 1 Mg at 2.97 Å and 4 Ga (2 at 3.12 and 2 at 3.14 Å)", "Pd": "2 Ga at 2.48 Å, 2 Pd at 2.69 and 2.86 Å and 6 Mg (2 at 2.76 and 4 at 2.85 Å)", "Ga": "4 Pd at 2.48 Å and 8 Mg (4 at 3.12 and 4 at 3.14 Å) [distorted icosahedron]"}, "lowest_mixture_of_other_formulas": [{"formula": "Mg3Pd4Ga", "space_group": "I4/mmm", "share_of_atoms": 0.4, "formation_energy_eV_per_atom": -0.717, "structure_is_from": "Alexandria"}, {"formula": "Mg3Pd2Ga", "space_group": "Fd-3m", "share_of_atoms": 0.3, "formation_energy_eV_per_atom": -0.602, "structure_is_by_analogy": true}, {"formula": "MgPdGa", "space_group": "Pnma", "share_of_atoms": 0.3, "formation_energy_eV_per_atom": -0.594, "structure_is_by_analogy": true}], "energy_above_that_mixture_meV_per_atom": 29}, "structure": {"cell": {"a": 4.062, "b": 5.544, "c": 7.692}, "sites": [["Mg", "4i", 0, 0, 0.3071], ["Pd", "4g", 0, 0.2577, 0], ["Ga", "2b", 0, 0.5, 0.5]], "relaxed_in": "r²SCAN", "before_relaxation": {"source": "a calculated one from the Alexandria database", "space_group": "Immm", "cell": {"a": 4.088, "b": 5.613, "c": 7.737}, "sites": [["Mg", "4i", 0, 0, 0.3065], ["Pd", "4g", 0, 0.2591, 0], ["Ga", "2b", 0, 0.5, 0.5]]}}, "notes_on_the_results": {"notes": ["Learned potentials relaxed some other structures of this formula and put them higher, and DFT didn't calculate them, so one may still be lower. The nearest is in space group C2/c, and is estimated to lie about 10 meV per atom higher.", "The relaxed crystal is itself among the listed phases, one from Alexandria.", "No lower state came from starting with parallel spins."]}, "run_times": {"relaxation_and_ground_state": ["The learned potential PET-MAD, first guess at the structure, which DFT may not use (5 atoms): 9 s on 4 vCPUs (Intel Xeon).", "r²SCAN single point, 5 runs (5 atoms): from 8 s (96 k-points, spin-polarised) to 16 s (1,152 k-points) on 4 vCPUs, summing to 61 s.", "r²SCAN relaxation (5 atoms, 576 k-points, 4 steps): 11 s on 4 vCPUs (AMD EPYC).", "r²SCAN relaxation (5 atoms, 1,152 k-points, 5 steps): 9 s on 16 vCPUs (AMD EPYC).", "r²SCAN single point with band energies (5 atoms, 576 k-points, bands at 356 k-points): 17 s on 4 vCPUs (AMD EPYC).", "Together these used 8.9 vCPU-minutes."]}}